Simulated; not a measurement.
{"material": "amorphous Si₅₆N₄₄ at 2.637 g/cm³", "nominal_atomic_percent": {"N": 44.0, "Si": 56.0}, "how_its_cells_were_made": "Learned potentials (NEPs) cooled 6 melts of about 100 atoms (starting temperature 3500 to 3800 K) at 6.2 to 26 K/ps, at the stated density. Of several coolings of each, the amorphous one of lowest energy was annealed by the learned potential PET-MAD. The amorphous ones were 5 from NEP89 and 1 from the NEP fitted to PBEsol. VASP, in r²SCAN+rVV10 without spin, then relaxed each glass's atoms at 0 K. Springs hindered gas molecules from forming while it was hot. The density is an input. So fast a quench leaves far more dangling bonds than a real film has, and the composition may really crystallise or unmix.", "cell": "Number 5 of 6. One cell's values scatter about the glass's.", "atoms_in_the_cell": {"N": 44, "Si": 56}, "structure": {"method": "A learned potential's quench, last relaxed in r²SCAN+rVV10 by our DFT code.", "cubic_cell_side_angstrom": 11.129, "positions_angstrom": {"N": [[6.39, 8.04, 2.87], [3.01, 10.22, 0.16], [5.93, 1.57, 8.41], [10.84, 3.1, 1.89], [9.92, 4.07, 9.03], [5.31, 6.22, 1.56], [2.86, 5.31, 6.11], [8.52, 6.59, 9.11], [0.48, 6.47, 6.47], [1.95, 7.5, 4.25], [3.32, 5.63, 10.83], [2.27, 7.13, 8.55], [9.29, 1.78, 10.9], [9.51, 8.88, 1.18], [4.71, 3.52, 9.92], [0.98, 9.57, 2.12], [6.13, 5.92, 10.27], [3.13, 1.26, 9.61], [8.19, 6.36, 0.99], [6.19, 8.0, 8.21], [7.23, 8.47, 10.67], [0.77, 0.82, 0.32], [8.7, 1.83, 8.08], [1.48, 4.84, 8.7], [1.9, 3.33, 11.01], [4.45, 6.34, 4.08], [2.81, 10.0, 8.33], [10.45, 8.18, 4.73], [3.78, 2.77, 7.32], [3.51, 8.32, 2.16], [7.24, 4.08, 8.58], [5.33, 4.05, 5.39], [9.8, 0.4, 2.11], [7.06, 5.24, 3.42], [3.93, 7.76, 6.49], [10.35, 5.26, 4.21], [1.55, 9.04, 6.48], [5.27, 10.39, 9.68], [4.52, 8.09, 10.64], [6.44, 6.55, 5.87], [0.14, 3.71, 6.54], [9.0, 5.36, 6.68], [4.88, 5.4, 7.85], [0.34, 2.11, 9.02]], "Si": [[0.31, 3.69, 8.29], [4.36, 2.24, 8.85], [3.53, 3.94, 0.02], [9.73, 2.37, 9.36], [9.51, 6.84, 4.01], [1.16, 3.98, 1.38], [4.18, 4.32, 6.66], [9.14, 0.43, 7.12], [10.56, 5.18, 5.96], [2.51, 2.45, 4.41], [1.56, 1.83, 10.23], [7.6, 6.76, 10.54], [6.92, 6.44, 2.15], [4.76, 6.48, 11.12], [8.69, 5.04, 8.36], [6.28, 9.68, 2.18], [1.91, 6.1, 9.91], [4.24, 9.21, 0.83], [6.59, 2.81, 5.43], [5.64, 0.68, 5.23], [9.64, 7.16, 1.58], [11.07, 0.35, 5.91], [2.97, 1.11, 2.62], [1.81, 5.87, 7.38], [3.53, 10.71, 9.71], [7.78, 0.9, 0.1], [5.76, 4.72, 9.16], [9.88, 9.8, 4.57], [0.78, 7.87, 5.49], [10.47, 1.58, 1.05], [4.76, 7.32, 2.75], [1.81, 10.86, 1.23], [5.85, 5.5, 4.65], [0.72, 6.37, 0.99], [5.79, 8.75, 9.71], [1.83, 8.03, 2.55], [3.56, 1.38, 6.18], [5.17, 0.49, 3.0], [3.2, 3.42, 2.37], [8.63, 10.01, 8.74], [0.28, 2.56, 5.19], [8.44, 9.65, 0.02], [8.13, 0.28, 2.83], [7.98, 7.92, 8.01], [7.87, 10.93, 5.27], [5.34, 6.97, 7.15], [1.94, 10.7, 6.9], [10.11, 3.62, 3.47], [10.39, 9.91, 2.31], [6.63, 0.27, 9.3], [3.25, 6.76, 5.17], [7.2, 2.59, 7.71], [8.14, 6.76, 5.99], [2.74, 8.44, 7.61], [7.7, 3.56, 3.43], [6.73, 1.95, 1.95]]}}, "density": {"method": "It's an input.", "g_per_cm3": 2.64}, "pressure": {"method": "The static pressure at that density, in r²SCAN+rVV10 by our DFT code.", "known_error": "It was within 1.5 GPa of VASP's in 19 films. It depends on the quench, and isn't a prediction of a deposited film's stress.", "gpa": -0.4}, "thermal_conductivity": {"method": "Calculated by the harmonic theory of Allen and Feldman, in r²SCAN+rVV10 without spin, by our plane-wave PAW DFT code. That relaxed the cell's atoms again at its volume, to 0.003 eV/Å, and found its force constants by perturbation theory, at 500 eV and the k-point (¼, ¼, ¼). They were interpolated to 4×4×4 wavevectors, with the long-ranged forces of the Born charges. A mode's diffusivity sums its couplings to the others by the heat flux, and we gave that sum's delta function a Gaussian's standard deviation of 1.5 meV, which is four spacings of the lower half of the modes. The modes have Bose–Einstein statistics, and the structure is frozen at every temperature. Anharmonicity, the long free paths of sound waves, any electrons' heat and a film's interfaces are left out.", "known_error": "It failed its check, and can read far too low. For 17 films of silicon nitride, silicon and carbon at room temperature, it gave a median 0.7 of the measured value, and 0.4 to 1.0 for eight in ten. It told them apart no better than one constant does. Hydrogenated silicon came out at a third of the measured value, and a bulk diamond-like carbon at under a tenth. Three carbon films read 0.8 to 1.5 at room temperature, and 0.4 to 0.9 at 100 K.", "cautions": ["Some of these results are doubtful; see the notes after them."], "at_300_k_w_per_m_k": 1.05, "along_x_y_and_z_at_300_k_w_per_m_k": [1.03, 1.06, 1.05], "by_temperature_w_per_m_k": {"100 K": 0.444, "150 K": 0.681, "200 K": 0.848, "250 K": 0.964, "300 K": 1.05, "400 K": 1.15, "500 K": 1.21, "600 K": 1.25}, "notes_on_the_results": {"cautions": ["In this cell, halving or doubling the Gaussian changes the value at 100 K by 18%."]}}, "dielectric_response": {"method": "Perturbation theory in r²SCAN+rVV10 by our DFT code, on a shifted 2×2×2 mesh, with the ions' part from the harmonic modes at Γ. One soft mode can dominate that part in a cell.", "known_error": "These weren't checked against measurements, and defect levels in a quenched cell's gap can inflate them. In 16 cells the electronic constant was a median 7% above that of a method in VASP, and the static one 11%.", "electronic_dielectric_constant": 6.68, "static_dielectric_constant": 9.98, "mean_born_charges_e": {"N": -2.83, "Si": 2.22}}, "run_times": ["r²SCAN+rVV10 relaxation, perturbation theory with a field and Allen–Feldman sums in our DFT code (100 atoms): 732 s on 16 vCPUs (AMD EPYC)."]}